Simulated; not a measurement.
{"subject": "Diffusion of one F adatom on Ti(0001)", "series": ["Adatoms on Ti(0001), in which the adatom changes", "F adatoms on metals' close-packed faces, in which the substrate's metal changes"], "substrate": "The cell has Ti₆₄ and one adatom, in 11.60 × 11.60 Å at 60°, and is 22.2 Å high. It was cut from the hcp crystal (a = 2.901 Å in PBEsol, and r²SCAN+rVV10's c/a of 1.580), with close-packed rows along x, and its lowest 32 atoms are held. In PBEsol the slab's moments of over 0.3 μB are all parallel. The clean slab was relaxed in each semilocal method, also from one random shake, which found nothing lower by over 0.02 eV. No other reconstruction was tried, whatever the real face does.", "method": {"PBEsol": "Plane-wave PAW in the DFT code, with a cutoff of 510 eV (the middle of a smooth one), 3 × 3 k-points centred on Γ, Gaussian smearing of 0.15 eV extrapolated to zero, and a dipole correction. Spin is collinear, with a free moment. Each site and saddle is converged to 0.03 eV/Å on DFT's own forces, and each saddle's DFT curvature along its path is negative or nearly zero, unless a doubt says otherwise. Forces had an SCF tolerance of 1e-6 eV an atom, which is looser than the default. Each energy had the default, and the program's search for lower electronic states. In a magnetic slab that search keeps the order of the slab's moments.", "r²SCAN+rVV10": "Converged in the same way at its own lattice constant (+0.9%), with a cutoff of 570 eV. Its points began at PBEsol's, and it had no search of its own for other sites or paths.", "RPBE": "Converged in the same way at its own lattice constant (+2.3%), with a cutoff of 510 eV. Its points began at PBEsol's, and it had no search of its own for other sites or paths.", "search": "The learned potential PET-MAD-S v1.6.0, corrected to this case's 14 PBEsol points, proposed the structures. From 6 unlike places it found 3 sites and traced 2 paths between sites. Exchange with the surface's atoms isn't covered. Every energy here is DFT's, but which sites a saddle joins, and the stability of each point in other directions, rest on that corrected potential.", "left_out": "The energies have no zero-point or thermal part, and no spin–orbit coupling. The cell is neutral, and the surface has no defects but those named."}, "known_errors": ["Against 87 measured barriers on flat faces, mostly of metals, r²SCAN+rVV10's median error is 26% (0.08 eV), more often too high than too low, which misses our mark of 20%. Between cases that share an adatom or a substrate and differ by over 0.1 eV, it has the right order in 169 of 186 pairs, with a mean error of 47% of the mean difference. The measurements have errors too, and those of different laboratories sometimes differ severalfold. On the 67 that all three have, the median errors are 25% in r²SCAN+rVV10, 26% in PBEsol and 19% in RPBE.", "Against 26 measured adsorption energies of metal atoms, nearly all on metals, r²SCAN+rVV10's median error is 26% (0.53 eV; always guessing the measured median gives 15%), and it binds too strongly in 21. That misses our mark of 10%.", "A harder search from other starts, begun on another potential, was made for 24 random cases of this sort. It changed none of 31 barriers by over 0.03 eV, and 2 more had a value in only one of the searches. Rearranged structures are only met by chance, and it met one over 0.1 eV below the usual search's lowest in 1 of those cases. In one its lowest site was 1.6 eV (20%) higher.", "In 15 random cases on flat metals, two more layers with a finer k-mesh and more vacuum changed barriers by a mean of 0.01 eV (2% of their mean size) and at most 0.03 eV, and adsorption energies by a mean of 0.04 eV (1% or less of their mean size) and at most 0.14 eV. In 1 case the larger cell gave no barrier. In one more the two cells' lowest sites were unlike structures, 2.8 eV apart.", "In 11 random cases on flat metals, a wider cell changed barriers by a mean of 0.01 eV (3% of their mean size) and at most 0.07 eV, and adsorption energies by a mean of 0.04 eV (1% of their mean size) and at most 0.11 eV. In one more the two cells' lowest sites were unlike structures, 1.1 eV apart."], "meanings": "An adsorption energy is from the clean slab and the free atom, and is negative where the atom binds. A barrier for hopping is the highest saddle on the lowest route that was found from the adatom's lowest site to a copy of it, less that site's energy. A structure counts as rearranged, and not as a site, if an atom of the slab has left its place, or if the adatom lies over 2 Å below where it would touch the slab from above (by covalent radii).", "doubts": ["Some of these results are doubtful; see the notes after them."], "energies_eV": {"barrier for hopping, in the easiest direction": {"PBEsol": 0.352, "r²SCAN+rVV10": 0.449, "RPBE": 0.339}, "adsorption energy": {"PBEsol": -6.883, "r²SCAN+rVV10": -6.577, "RPBE": -6.134}}, "agreement_between_methods": ["The barrier for hopping spans 0.110 eV among these 3 methods, or 29% of their mean size.", "The adsorption energy spans 0.749 eV among these 3 methods, or 11% of their mean size.", "They agree on the sign of each energy that more than one of them gives."], "rates_per_second": {"about": "At 25, 100, 250 and 400 °C, for crossing one copy of that saddle from the site that its barrier counts from, by transition-state theory with no tunnelling or recrossing. Every method takes PBEsol's prefactors, which treat the adatom alone, on a held slab, as a quantum harmonic oscillator. The prefactors haven't been checked against measurements, and an error of 0.1 eV in a barrier changes a rate 49-fold at 25 °C and 5.6-fold at 400 °C.", "hopping, in the easiest direction": {"prefactor": "5.5e12, 5.5e12, 5.5e12, 5.5e12 (from vibrations of 7.4, 7.4 and 10.4 THz at the site, and 9.0 and 11.5 THz across the saddle)", "PBEsol": "6.2e6, 9.7e7, 2.2e9, 1.3e10", "r²SCAN+rVV10": "1.4e5, 4.7e6, 2.6e8, 2.4e9", "RPBE": "1.0e7, 1.5e8, 3.0e9, 1.6e10", "fastest_over_slowest": "72, 31, 11, 6.7"}}, "routes_in_PBEsol": {"barrier for hopping, in the easiest direction": "Routes of this height span the whole plane. On the corrected potential one of them has 2 moves, of 1.7 and 1.7 Å, and advances by (-1.4, 2.5) Å."}, "sites_and_saddles_in_PBEsol": {"lowest site": {"place": "an fcc hollow (above no atom of the second layer)", "nearest_neighbours_A": "3 Ti at 2.07", "height_over_the_clean_slab's_outermost_atom_A": 1.25, "most_displaced_atom_of_the_slab": "Ti, by 0.08 Å", "adatom's_Hirshfeld_moment_muB_along_the_top_layer's": 0.01, "change_in_the_work_function_eV": -0.09, "atoms_around_the_adatom_A": "F 0.00 0.00 0.00; Ti -1.47 0.85 -1.18; Ti 1.48 0.85 -1.18; Ti 0.00 -1.70 -1.18; Ti 2.95 -1.70 -1.31; Ti -2.95 -1.71 -1.31; Ti 0.00 3.41 -1.31; Ti 0.00 1.65 -3.35; Ti 1.43 -0.83 -3.35; Ti -1.43 -0.83 -3.35"}, "saddle of the hop": {"energy_over_the_lowest_site_eV": 0.352, "place": "a bridge", "nearest_neighbours_A": "2 Ti at 2.00", "height_over_the_clean_slab's_outermost_atom_A": 1.4, "most_displaced_atom_of_the_slab": "Ti, by 0.12 Å", "adatom's_Hirshfeld_moment_muB_along_the_top_layer's": 0.0, "change_in_the_work_function_eV": -0.04, "adatom's_rough_share_of_the_motion_along_the_path": 0.88, "atoms_around_the_adatom_A": "F 0.00 0.00 0.00; Ti -0.65 1.35 -1.33; Ti 0.84 -1.23 -1.33; Ti -2.07 -1.19 -1.36; Ti 2.42 1.40 -1.41; Ti -0.59 -0.34 -3.49; Ti -0.55 -3.69 -1.44; Ti -3.47 1.37 -1.44; Ti 3.77 -1.21 -1.40; Ti 0.84 3.87 -1.40; Ti 2.30 -0.33 -3.50; Ti 0.86 2.16 -3.50"}, "other site 1": {"energy_over_the_lowest_site_eV": 0.23, "place": "an hcp hollow (above an atom of the second layer)", "nearest_neighbours_A": "3 Ti at 2.09", "height_over_the_clean_slab's_outermost_atom_A": 1.42, "most_displaced_atom_of_the_slab": "Ti, by 0.14 Å", "adatom's_Hirshfeld_moment_muB_along_the_top_layer's": 0.01, "change_in_the_work_function_eV": -0.09, "atoms_around_the_adatom_A": "F 0.00 0.00 0.00; Ti -1.43 -0.82 -1.28; Ti 1.42 -0.82 -1.28; Ti -0.01 1.65 -1.28; Ti 0.00 0.00 -3.49; Ti 2.90 1.68 -1.51; Ti 0.00 -3.35 -1.51; Ti -2.91 1.68 -1.51"}}, "clean_surface": {"work_function_eV": {"PBEsol": 4.47, "r²SCAN+rVV10": 4.04, "RPBE": 4.0}, "top_layer's_d_band_centre_from_the_Fermi_level_eV": {"PBEsol": {"Ti": 1.05}}, "largest_Hirshfeld_moment_of_an_atom_muB": {"PBEsol": 0.77, "r²SCAN+rVV10": 1.68, "RPBE": 1.19}}, "free_atom": {"moment_muB": {"PBEsol": 1.0, "r²SCAN+rVV10": 1.0, "RPBE": 1.0}}, "notes_on_the_results": {"doubts": ["For the lowest site, saddle of the hop, other site 1 and clean slab, the program warned in PBEsol that it couldn't confirm the electronic state as the lowest."]}, "run_times": ["r²SCAN+rVV10 relaxation of a bulk metal in the DFT code (2 atoms): 12 s on 8 vCPUs (AMD EPYC).", "r²SCAN+rVV10 relaxation of a clean slab (64 atoms): 1,138 s on 16 vCPUs (AMD EPYC).", "PBEsol relaxation of a bulk metal in the DFT code (2 atoms): 9 s on 8 vCPUs (AMD EPYC).", "PBEsol relaxation of a clean slab, 2 runs (64 atoms): 132 to 874 s each on 16 vCPUs (AMD EPYC).", "search for sites and paths on the learned potential PET-MAD-S v1.6.0 (65 atoms): 79 s on 8 vCPUs (AMD EPYC).", "PBEsol single points that steer the search in the DFT code, 3 runs (65 atoms): 127 to 746 s each on 16 vCPUs (AMD EPYC, Intel Xeon).", "search for sites and paths on the learned potential PET-MAD-S v1.6.0, corrected to the DFT points so far, 2 runs (65 atoms): 162 to 208 s each on 8 vCPUs (AMD EPYC).", "PBEsol points that settle a minimum, and its search for lower states, in the DFT code, 2 runs (65 atoms): 1,742 to 2,290 s each on 16 vCPUs (AMD EPYC).", "PBEsol points that settle a saddle, and its search for lower states, in the DFT code (65 atoms): 3,327 s on 16 vCPUs (Intel Xeon).", "PBEsol single point of a clean slab, with the search for lower states, in the DFT code (64 atoms): 3,284 s on 16 vCPUs (Intel Xeon).", "PBEsol states of a free atom in the DFT code (1 atoms): 11 s on 8 vCPUs (AMD EPYC).", "PBEsol single points for the adatom's vibrations in the DFT code, 2 runs (65 atoms): 710 to 786 s each on 16 vCPUs (AMD EPYC 9755).", "r²SCAN+rVV10 single point of a clean slab, with the search for lower states, in the DFT code (64 atoms): 842 s on 16 vCPUs (Intel Xeon).", "r²SCAN+rVV10 states of a free atom in the DFT code (1 atoms): 36 s on 8 vCPUs (AMD EPYC).", "r²SCAN+rVV10 points that settle a minimum, and its search for lower states, in the DFT code, 2 runs (65 atoms): 777 to 1,237 s each on 16 vCPUs (AMD EPYC, Intel Xeon).", "r²SCAN+rVV10 points that settle a saddle, and its search for lower states, in the DFT code (65 atoms): 1,669 s on 16 vCPUs (Intel Xeon).", "RPBE relaxation of a bulk metal in the DFT code (2 atoms): 9 s on 8 vCPUs (AMD EPYC).", "RPBE relaxation of a clean slab, 2 runs (64 atoms): 93 to 278 s each on 16 vCPUs (AMD EPYC).", "RPBE single point of a clean slab, with the search for lower states, in the DFT code (64 atoms): 366 s on 16 vCPUs (AMD EPYC).", "RPBE states of a free atom in the DFT code (1 atoms): 22 s on 8 vCPUs (AMD EPYC 9755).", "RPBE points that settle a minimum, and its search for lower states, in the DFT code, 2 runs (65 atoms): 348 to 3,233 s each on 16 vCPUs (AMD EPYC, Intel Xeon).", "RPBE points that settle a saddle, and its search for lower states, in the DFT code (65 atoms): 1,948 s on 16 vCPUs (Intel Xeon)."]}